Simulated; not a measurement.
{"formula": "CaAu2Al", "space_group": "Pnma", "property": "Mössbauer parameters", "of": {"nucleus": "197Au"}, "method": {"name": "r²SCAN", "program": "dft", "known_error": "Those of linear gold(I) were 11 to 38% too small, and those of square-planar gold(III) up to 1.9 mm/s off, most of all where the measured one is near zero."}, "notes": ["Spin–orbit coupling is left out, which can move the gradients at and beside Au. In our tests it moved some heavy elements' by next to nothing, and Bi's in Bi₂Se₃ by over half.", "Where the asymmetry is near 1, the signs and Vzz's axis say little.", "The line was fitted to shifts from −1.47 to +2.45 mm/s, so one outside that range may be further off."], "structure": {"cell": {"a": 7.534, "b": 7.088, "c": 6.123}, "sites": [["Ca", "4c", 0.0213, 0.25, 0.1553], ["Au", "8d", 0.1813, 0.0515, 0.5776], ["Al", "4c", 0.3723, 0.25, 0.8493]], "relaxed_in": "r²SCAN", "starting_structure": "a calculated one from the Open Quantum Materials Database"}, "values": {"sites": {"Au": {"isomer_shift_mm_per_s": null, "quadrupole_splitting_mm_per_s": -2.96, "Vzz_1e21_V_per_m2": -25.2, "asymmetry": 0.82, "Vzz_axis": "towards a neighbouring Al"}}}, "ground_state": {"method": "r²SCAN", "program": "dft", "energy_above_hull_meV_per_atom": 7, "magnetic_order": "none"}, "notes_on_the_results": {"notes": ["The parameters are for atoms at rest. Velocities are for the γ ray of 77.3 keV. The splitting has the sign of eQVzz, for the ground level's tabulated quadrupole moment Q of +547 mb (Stone, IAEA, INDC(NDS)-0833, 2021).", "At Au the isomer shift comes out as +4.45 mm/s.", "By Löwdin's projections in the DFT code, Au's d orbitals hold 9.65 electrons, and dxy + dx²−y² − (dxz + dyz)/2 − dz² is +0.06, with z along the axis of Vzz. These counts move charge from anions to cations, so they compare only between sites with like neighbours, and to about 0.03 electron. A positive imbalance makes Vzz more positive, but uneven p orbitals, which aren't counted, often outweigh it.", "The isomer shift is against a source in Pt, from the density at the nucleus by a straight line that is fitted to the measured shifts of 12 sites. It misses those by nearly a fifth of their range, so the shift isn't given as a value.", "The remaining notes are on the crystal's structure and ground state.", "The crystal lies 7 meV per atom above another structure of this formula, one from our own calculations in space group Pnma too but with its atoms arranged differently."]}, "run_times": {"this_property": ["r²SCAN single point with electric field gradients (16 atoms, 588 k-points): 5.5 min on 4 vCPUs (Intel Xeon).", "r²SCAN single point with electric field gradients on a coarser k-mesh as a check (16 atoms, 256 k-points): 62 s on 4 vCPUs (Intel Xeon).", "r²SCAN single point (16 atoms, 256 k-points): 22 s on 16 vCPUs (AMD EPYC).", "Together these used 32 vCPU-minutes."]}}